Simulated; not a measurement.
{"formula": "Bi2CdS4", "space_group": "C2/m", "property": "the band gap in LAK, TASK, mTASK or HLE17, semilocal stand-ins for a hybrid", "method": {"name": "a meta-GGA made for gaps, starting from the crystal as relaxed in r²SCAN+rVV10", "program": "VASP 6.6.1", "settings": {"functional": "HLE17"}, "run_in": "HLE17", "in_general": "Each meta-GGA is self-consistent on the ground state's structure and magnetic order, without spin–orbit coupling. Against measured gaps, our mean signed errors for s–p semiconductors and for insulators over 4.5 eV were: TASK +0.1 and −0.5 eV, mTASK +0.4 and +0.5, LAK −0.2 and −2.4, HLE17 −0.3 and −1.7, and r²SCAN −0.6 and −2.5. All were low for oxides with empty d shells, and TASK averaged −0.7 in oxides and fluorides. VASP gives the levels, and our own scripts find the band edges. Any check in GPAW calls Libxc through a wrapper of our own for LAK and HLE17, and makes some of its PAW files afresh.", "caveats": ["HLE17's authors scaled its exchange and correlation empirically, partly to match semiconductors' measured band gaps, and this crystal may have been among those used."]}, "structure": {"cell": {"a": 13.032, "b": 3.976, "c": 14.695, "beta": 116.31}, "sites": [["Bi", "4i", 0.2157, 0, 0.3683], ["Bi", "4i", 0.3485, 0, 0.1414], ["Cd", "2a", 0, 0, 0], ["Cd", "2c", 0, 0, 0.5], ["S", "4i", 0.0054, 0, 0.1762], ["S", "4i", 0.1761, 0, 0.6828], ["S", "4i", 0.3348, 0, 0.9573], ["S", "4i", 0.3933, 0, 0.5565]], "relaxed_in": "r²SCAN+rVV10", "starting_structure": "a calculated one from the Open Quantum Materials Database"}, "values": {"band_gap_in_HLE17_in_eV": 1.96, "excess_of_the_least_direct_gap_over_the_band_gap_in_HLE17_in_eV": 0.11}, "notes_on_the_results": {"notes": ["Band gap in HLE17, by VASP, on the structure that r²SCAN+rVV10 gave: 1.96 eV, indirect, from a point near k = (0, 0.18, 0.33) to a point near k = (0.72, 0, 0.03). The least direct gap is 2.07 eV, at a point near k = (0.66, 0, −0.03). Here k is in the reciprocal axes of the conventional cell.", "Band gap in r²SCAN+rVV10 itself, by our DFT code in the ground state: 1.62 eV, indirect, from a point near k = (0.01, 0.19, 0.01) to a point near k = (0.67, 0, 0)."]}, "run_times": {"this_calculation": ["VASP, HLE17 ground state and band-edge search (14 atoms, 36 k-points): 13 min on 16 vCPUs (AMD EPYC)."]}}